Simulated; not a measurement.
{"formula": "Na8GeO6", "space_group": "P6_3cm", "property": "effective masses", "method": {"name": "r²SCAN without spin–orbit coupling or phonons, as the bare bands' conductivity masses, averaged over each edge's carriers at 300 K", "program": "The DFT code and BoltzTraP2 26.3.1", "known_error": "We have no test on bands as narrow as its holes', whose masses depend strongly on the functional, and whose real carriers often hop as small polarons, while in our tests the electrons' masses of 12 semiconductors were 8% off HSE06's."}, "notes": ["A carrier's mass is the harmonic mean over directions.", "The distance to the next band is the least at one k-point, among the states within 0.1 eV of the edge.", "Values are capped at 50 mₑ. A heavier mass is only rough, and the interpolation's noise can make it far too light.", "The remaining notes are on the crystal's structure and ground state.", "The gap in r²SCAN is typically 20 to 30% too narrow, by our tests."], "structure": {"cell": {"a": 6.259, "c": 12.521}, "sites": [["Na", "4b", "1/3", "2/3", 0], ["Na", "6c", 0.2946, 0, 0.1425], ["Na", "6c", 0.3942, 0, 0.7884], ["Ge", "2a", 0, 0, 0.4151], ["O", "2a", 0, 0, 0.2709], ["O", "4b", "1/3", "2/3", 0.1902], ["O", "6c", 0.2686, 0, 0.9595]], "relaxed_in": "r²SCAN", "starting_structure": "a calculated one from the Open Quantum Materials Database"}, "values": {"electron_mass_mₑ": 0.41, "electron_masses_by_direction_mₑ": {"in the ab plane": 0.41, "along c": 0.4}, "electron_density_of_states_mass_mₑ": 0.4, "effective_density_of_conduction_states_at_300_K_per_cm3": 6.4e+18, "conduction_bottom_at": "Γ", "distance_to_the_next_conduction_band_eV": 1.04, "hole_mass_mₑ": 13, "hole_masses_by_direction_mₑ": {"in the ab plane": 8.4, "along c": "over 50"}, "hole_density_of_states_mass_mₑ": 16, "effective_density_of_valence_states_at_300_K_per_cm3": 1.6e+21, "valence_top_at": "K", "distance_to_the_next_valence_band_eV": 0.0}, "ground_state": {"method": "r²SCAN", "program": "dft", "energy_above_hull_meV_per_atom": 26, "magnetic_order": "none"}, "notes_on_the_results": {"notes": ["Holes, whose edge lies at K: 8.36 mₑ in the ab plane and 1400 along c, with a harmonic mean of 12.5. Their density-of-states mass, with all bands and valleys, is 16.3 mₑ. At the edge's own wavevector, the next band lies 0.01 eV lower. Among the states within 0.1 eV of the edge, that vertical distance falls to zero."]}, "run_times": {"this_property": ["r²SCAN single point with band energies, 5 runs (30 atoms, 32 k-points): from 10 s (bands at 24 k-points) to 1.7 min (bands at 320 k-points) on 16 vCPUs (Intel Xeon), summing to 4.6 min.", "BoltzTraP2, band interpolation and Boltzmann transport (30 atoms, 11 bands, 86 irreducible k-points): 4 s on 4 vCPUs (AMD EPYC).", "Together these used 73 vCPU-minutes."]}}